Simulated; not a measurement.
{"formula": "Tl3Bi3PaS8", "space_group": "R-3m", "property": "effective masses", "method": {"name": "r²SCAN+rVV10 without spin–orbit coupling or phonons, as the bare bands' conductivity masses, averaged over each edge's carriers at 300 K", "program": "The DFT code and BoltzTraP2 26.3.1", "known_error": "Our tests don't cover masses that fail their checks, or that are from a gap under 0.1 eV."}, "notes": ["Carrier masses, by BoltzTraP2 on the DFT code's bands in r²SCAN+rVV10 without spin–orbit coupling, whose gap is 0.09 eV. They are averaged over the carriers in all of a band edge's valleys at 300 K, with one relaxation time, and over magnetic domains. The figures in these notes are only a guide, and aren't given as values.", "In reality an actinide's 5f bands are much changed by spin–orbit coupling and by correlation, which are left out, so the figures for any edge that is made of them are only a rough guide.", "The remaining notes are on the crystal's structure and ground state.", "Few compounds of Pa have been made, so a missing competing phase is likelier than usual.", "A partly filled 5f shell has several states in r²SCAN, and a calculation can end in one that is up to 0.1 eV per atom above the lowest, with another gap and another ranking of the magnetic orders.", "r²SCAN puts the filled 5f levels of protactinium too high and the empty ones too low, so the real gap may be much wider than r²SCAN's.", "r²SCAN+rVV10 can choose the wrong magnetic order, or give one to a crystal that really has none."], "caution": "Some of these results are doubtful; see the notes after them.", "structure": {"cell": {"a": 8.142, "c": 22.281}, "sites": [["Tl", "9d", 0.5, 0, 0.5], ["Bi", "9e", 0.5, 0, 0], ["Pa", "3a", 0, 0, 0], ["S", "6c", 0, 0, 0.2625], ["S", "18h", 0.1619, 0.8381, 0.0682]], "relaxed_in": "r²SCAN+rVV10", "starting_structure": "a calculated one from the Alexandria database"}, "values": {"electron_mass_mₑ": null, "hole_mass_mₑ": null}, "ground_state": {"method": "r²SCAN+rVV10", "program": "dft", "energy_above_hull_meV_per_atom": 25, "magnetic_order": "antiferromagnetic"}, "notes_on_the_results": {"notes": ["Electrons: 0.68 mₑ in the ab plane and 0.55 along c, with a harmonic mean of 0.63. Their density-of-states mass, with all bands and valleys, is 0.62 mₑ. At the edge's own wavevector, the next band of its spin lies 0.16 eV higher. Among the states within 0.1 eV of the edge, that vertical distance falls to about 0.13 eV.", "Holes: 8.95 mₑ in the ab plane and 21.0 along c, with a harmonic mean of 11.1. Their density-of-states mass, with all bands and valleys, is 9.56 mₑ. At the edge's own wavevector, the next band of its spin lies 1.60 eV lower. Among the states within 0.1 eV of the edge, that vertical distance falls to about 1.39 eV.", "The magnetic cell is twice as large as the crystal's primitive cell. That folds the bands, so the next band can be the same one, brought from another wavevector.", "With a gap under 0.1 eV the masses are unsure, since a slight error in the levels could close it, or change a light mass greatly.", "The remaining notes are on the crystal's structure and ground state.", "The ground state's moments on protactinium are the spins alone, without the orbital moments that spin–orbit coupling brings. The real moments on protactinium, and their order, may be quite different, or they may vanish."]}, "run_times": {"this_property": ["r²SCAN+rVV10 single point with band energies, 5 runs (30 atoms, 108 k-points, spin-polarised): from 40 s (bands at 24 k-points) to 8.1 min (bands at 320 k-points) on 16 vCPUs, summing to 22 min.", "BoltzTraP2, band interpolation and Boltzmann transport (30 atoms, 10 bands, 443 irreducible k-points): 4 s on 4 vCPUs (AMD EPYC).", "Together these used 5.9 vCPU-hours."]}}